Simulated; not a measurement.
{"formula": "CrSeI", "space_group": "Cmcm", "property": "Bader charges", "method": {"name": "r²SCAN+rVV10, with Bader's analysis of the density", "program": "our DFT code", "known_error": "In our tests on over 100 crystals, our DFT code's and VASP's mean charges of an element differed by 0.01 e in the median, and by about 0.3 e at most, in perchlorates, where our DFT code's match a calculation with all the electrons."}, "notes": ["A Bader charge is not an oxidation state: in a salt it's usually smaller, and in an alloy it also counts how the atoms share the space.", "Our own script averages the atoms' charges, and gives any maximum of the density on a bond between two like atoms of a non-metal or metalloid to those atoms.", "The values leave out spin–orbit coupling.", "The remaining notes are on the crystal's structure and ground state.", "The ground state's two gaps alone don't show whether spin–orbit coupling has inverted the bands.", "Without a U, the gap in r²SCAN+rVV10 of a compound with moments on an open d shell can be several times too narrow.", "With spin–orbit coupling a gap in r²SCAN+rVV10 is usually too narrow, unless the bands are inverted, so it needn't be nearer the real one than the gap without.", "r²SCAN+rVV10 can choose the wrong magnetic order, or give one to a crystal that really has none."], "caution": "The crystal's structure or ground state is in some doubt; see the notes after the results.", "values": {"mean_charges_e": {"Cr": 1.25, "Se": -0.81, "I": -0.44}, "mean_basin_volumes_Å3": {"Cr": 10.9, "Se": 27.1, "I": 47.2}}, "structure": {"cell": {"a": 3.763, "b": 18.777, "c": 4.991}, "sites": [["Cr", "4c", 0, 0.1934, 0.25], ["Se", "4c", 0, 0.7833, 0.25], ["I", "4c", 0, 0.5891, 0.25]], "relaxed_in": "r²SCAN+rVV10", "starting_structure": "a calculated one from the Alexandria database"}, "ground_state": {"method": "r²SCAN+rVV10", "program": "our DFT code", "energy_above_hull_meV_per_atom": 21, "magnetic_order": "ferromagnetic", "kind_of_order_is_decided_in_this_method": false}, "notes_on_the_results": {"notes": ["The basins leave out 3% of the cell, where the density is under 0.001 electrons per bohr³.", "The remaining notes are on the crystal's structure and ground state.", "Another structure of this formula, one from Alexandria in space group Pmmn, lies 16 meV per atom below the crystal.", "The magnetic order is undecided, since the lowest states are too close to rank with confidence.", "The gap depends on the order: in r²SCAN+rVV10 and on the same k-points, another state, with opposed spins and no net moment, has a gap that is 0.07 eV wider."]}, "run_times": {"this_property": ["Our DFT code, r²SCAN+rVV10 single point with Bader charges (6 atoms, 200 k-points, spin-polarised): 2.1 min on 4 vCPUs (Intel Xeon)."]}}